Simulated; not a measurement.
{"material": "amorphous SiO₂/largely crystalline HfO₂ with an oxide layer of Nd, at 3.6×10¹⁴ cations/cm²", "family": "thinner and thicker dipole layers between amorphous silica and largely crystalline hafnia", "design": {"dopant": "Nd", "codopant": null, "share": 50, "cations": 4}, "added_cations_1e14_per_cm2": {"Nd": 3.63}, "method": "Learned potentials made this structure. NEP89 quenched the two films, and PET-MAD relaxed them, and then, with every mass set to 25 u, melted the middle of the stack at 5000 K, held it at 3200 K for 4.5 ps, cooled it to 1400 K in 9 ps and then to 100 K, and relaxed it. r²SCAN in our DFT code at 500 eV (PAW, Γ point, dipole correction) then relaxed it for up to 12 steps, towards 0.12 eV/Å. Atoms tagged 0 stayed where the potentials put them, and those tagged 2 moved as one body. The undoped stacks' and crystalline oxides' values were calculated beforehand in our DFT code, with the same PAW files. A threshold shift is the vacuum step of a blank, which is the same stack with a layer of HfO₂, less this stack's. The learned potential is poor for open 4f shells, so it melted La in place of Nd, and only the DFT relaxation tells the two apart. There Nd is trivalent, with its 4f electrons held in the core, so their levels are left out of the gap. The blank's layer has as many cations as this one. What HSE06 adds to the blank is taken from a blank with eight. No cell was tested for whether bonds still join the silica to the hafnia.", "check_against_measurements": "At this dose the method failed its check. With La, Al and Y, mean shifts from the blank were 0.165 V off, where predicting no shift gives 0.166, though the three came out in the measured order. From the stack with no layer, which wasn't the check's zero, they were 0.05 V off. The measured values were interpolated or scaled from other doses, and the other elements and quantities are unchecked at this one. No measured shift was compared for Nd.", "limits": "There is no silicon channel, gate metal or fixed charge, and the layer was put at the interface by hand. The potentials have no explicit long-range electrostatics. PET-MAD's energies favour large dipoles more than r²SCAN's do, so it probably exaggerates differences between layers. The slab's free faces can set its gap. The melt's height is fixed by an assumed volume for each oxide, which the added thickness mostly repeats.", "note": "This is one small glass. Its step scatters from glass to glass by 0.6 to 1.2 V, depending on the layer, so only the mean of many is a prediction. A state's shares are as our DFT code divides it among the atoms, and another division would give other shares.", "caution": "Some of these results are doubtful; see the notes after them.", "zero_of_the_shifts": "The blank only adds HfO₂ to HfO₂, which should shift nothing, yet its vacuum step lies 0.21 ± 0.05 V from that of the stack with no layer, for an unknown cause. So the zero of these shifts is unsure by about that much, and those from the blank were mostly more negative than the measured ones.", "threshold_shift_of_all_cells_V": {"mean": -0.3, "standard_error": 0.073, "cells": 127, "mean_from_the_stack_with_no_layer": -0.086}, "r2SCAN": {"vacuum_step_hafnia_less_silica_eV": -1.435, "slab_gap_eV": 4.049, "highest_filled_state_shares": {"Si": 0.0, "O": 0.95, "Hf": 0.04, "Nd": 0.01}, "lowest_empty_state_shares": {"Si": 0.0, "O": 0.4, "Hf": 0.57, "Nd": 0.02}, "threshold_shift_V": 0.253, "largest_force_left_eV_per_angstrom": 0.126, "dopants": {"Nd": {"effective_coordination_number": 6.06, "oxygen_bond_angstrom": 2.432, "share_of_its_oxygens_on_Si": 0.35, "share_of_its_oxygens_on_Hf": 0.8}}, "Si_O_Si_bridges": 43, "oxygens_on_one_Si": 10, "O_O_bonds": 0}, "structure_from_the_learned_potentials": {"cell_angstrom": [10.5, 10.5, 28.0], "elements": "Si Si O O O Si O Si Si O O Si O O Si O O O O O O Si O O Si Si Si Si O O O Si O O O O Si O Si O O O O O Si O O O Si O O Si O Si O O Si O O O Si O Si O O O O O Si O Si O O O O Hf O Hf O Hf O O Hf O Hf Hf O O Hf O O O Hf O Hf O Hf O O O Hf O Hf O Hf Hf O Hf O O O O O O O O O O O O Hf O O O O Hf Hf O O Hf O O O Hf Hf Hf O Hf O O Hf O O O O Nd Nd O Nd O Nd O O O", "tags": "0110110001000111101101101011110110011101111111001001001110100000110001002121111122221222211212122111112211122121112121212212121212222122211122111111111111", "positions_angstrom": [[5.265, 9.789, 6.28], [7.516, 5.778, 9.328], [0.47, 8.801, 11.493], [4.364, 3.748, 6.685], [8.558, 5.254, 10.439], [0.943, 7.256, 11.816], [2.082, 4.79, 7.335], [4.171, 7.804, 8.293], [0.012, 1.104, 7.007], [3.322, 9.489, 12.002], [4.382, 6.175, 8.012], [0.307, 8.926, 6.015], [2.952, 1.602, 7.49], [9.229, 0.378, 10.549], [8.158, 1.434, 11.155], [7.635, 2.457, 10.011], [5.844, 5.252, 12.661], [5.263, 8.869, 7.657], [10.437, 4.022, 11.596], [5.75, 2.648, 13.427], [6.665, 4.502, 8.805], [3.724, 8.081, 11.413], [1.813, 2.944, 9.205], [0.81, 10.486, 6.118], [1.614, 0.299, 14.489], [8.231, 9.89, 6.252], [9.483, 9.335, 11.056], [6.305, 6.677, 11.928], [3.644, 5.206, 17.36], [1.586, 0.73, 12.84], [0.596, 0.721, 8.505], [5.591, 1.151, 12.688], [0.341, 0.717, 15.473], [3.448, 6.298, 5.644], [4.139, 8.991, 5.354], [8.526, 9.287, 12.33], [2.778, 0.47, 11.77], [8.793, 2.2, 12.422], [2.056, 1.378, 8.823], [3.55, 4.092, 13.21], [9.114, 8.325, 9.84], [0.201, 3.166, 14.072], [6.53, 6.65, 10.319], [7.42, 7.134, 12.982], [10.139, 4.983, 10.338], [4.116, 1.348, 12.074], [1.498, 8.148, 5.224], [10.365, 4.466, 8.811], [9.632, 3.526, 12.916], [6.758, 9.815, 5.593], [2.825, 8.132, 7.435], [6.23, 3.195, 9.654], [8.307, 6.558, 8.104], [2.994, 7.885, 5.827], [3.993, 8.124, 9.832], [2.539, 0.645, 10.171], [4.954, 3.864, 12.52], [8.932, 0.849, 6.644], [2.551, 7.064, 11.774], [9.318, 9.075, 5.326], [3.603, 5.219, 6.905], [0.397, 2.699, 6.896], [4.455, 2.186, 7.291], [5.073, 0.924, 6.454], [5.309, 3.51, 10.961], [0.455, 6.343, 10.568], [5.297, 2.321, 8.69], [10.45, 8.149, 7.433], [1.056, 3.74, 8.005], [5.084, 7.698, 12.17], [9.045, 8.014, 8.263], [8.076, 9.159, 7.685], [2.128, 5.632, 22.716], [0.864, 5.982, 16.203], [9.124, 5.632, 22.713], [7.5, 9.135, 13.981], [4.229, 3.056, 16.272], [3.774, 6.514, 18.722], [9.032, 8.25, 15.12], [7.008, 0.797, 18.395], [9.117, 2.823, 22.772], [2.123, 0.382, 22.722], [0.375, 1.674, 22.35], [0.379, 0.42, 20.767], [4.016, 3.312, 18.261], [9.131, 9.511, 21.253], [9.129, 0.383, 22.724], [0.374, 3.146, 20.964], [3.876, 6.922, 22.348], [8.527, 4.377, 13.78], [6.13, 6.838, 18.131], [5.626, 8.072, 22.776], [7.56, 5.428, 18.572], [5.622, 0.382, 22.709], [0.468, 5.175, 18.138], [7.384, 0.415, 20.766], [2.127, 4.26, 21.245], [5.716, 0.111, 13.927], [2.755, 1.614, 18.13], [1.954, 9.643, 19.17], [4.978, 1.358, 15.556], [5.708, 9.704, 19.114], [9.122, 4.257, 21.247], [7.362, 5.668, 20.766], [0.478, 7.614, 15.092], [3.78, 10.449, 18.605], [0.448, 6.776, 13.271], [5.619, 4.262, 21.249], [2.128, 2.824, 22.773], [1.771, 6.742, 18.786], [2.126, 8.074, 22.774], [6.69, 1.772, 16.575], [2.07, 4.02, 19.132], [0.39, 3.464, 17.007], [7.381, 8.392, 20.964], [9.021, 1.224, 17.676], [5.621, 5.63, 22.727], [9.356, 9.51, 19.167], [3.864, 0.413, 20.761], [9.218, 4.203, 19.12], [5.627, 9.503, 21.245], [5.619, 2.822, 22.773], [5.669, 4.395, 19.109], [3.877, 8.388, 20.956], [7.453, 9.659, 17.254], [3.871, 1.673, 22.342], [9.313, 10.051, 16.405], [3.873, 3.136, 20.948], [4.685, 10.33, 16.729], [7.375, 6.921, 22.35], [0.379, 8.392, 20.954], [0.381, 5.669, 20.761], [7.369, 3.142, 20.954], [0.283, 8.232, 18.747], [0.379, 6.926, 22.344], [2.128, 9.51, 21.247], [3.88, 5.665, 20.765], [5.795, 8.54, 17.154], [7.776, 4.726, 16.735], [1.645, 9.162, 14.54], [7.372, 1.676, 22.344], [9.131, 8.072, 22.776], [2.918, 1.184, 14.96], [0.365, 8.811, 16.871], [6.734, 0.763, 11.634], [0.578, 1.798, 18.756], [2.167, 3.816, 15.089], [6.243, 7.994, 15.287], [8.906, 2.752, 15.768], [9.469, 6.648, 18.381], [6.976, 5.747, 14.838], [3.886, 8.297, 17.889], [8.285, 0.243, 14.852], [5.225, 1.686, 18.762]]}, "structure_after_r2SCAN": {"cell_angstrom": [10.5, 10.5, 28.0], "elements": "Si Si O O O Si O Si Si O O Si O O Si O O O O O O Si O O Si Si Si Si O O O Si O O O O Si O Si O O O O O Si O O O Si O O Si O Si O O Si O O O Si O Si O O O O O Si O Si O O O O Hf O Hf O Hf O O Hf O Hf Hf O O Hf O O O Hf O Hf O Hf O O O Hf O Hf O Hf Hf O Hf O O O O O O O O O O O O Hf O O O O Hf Hf O O Hf O O O Hf Hf Hf O Hf O O Hf O O O O Nd Nd O Nd O Nd O O O", "tags": "0110110001000111101101101011110110011101111111001001001110100000110001002121111122221222211212122111112211122121112121212212121212222122211122111111111111", "positions_angstrom": [[5.265, 9.789, 6.28], [7.551, 5.755, 9.332], [0.678, 8.85, 11.234], [4.364, 3.748, 6.685], [8.611, 5.232, 10.453], [0.971, 7.298, 11.681], [2.082, 4.79, 7.335], [4.171, 7.804, 8.293], [0.012, 1.104, 7.007], [3.599, 9.442, 11.925], [4.382, 6.175, 8.012], [0.307, 8.926, 6.015], [2.952, 1.602, 7.49], [9.315, 0.313, 10.224], [8.352, 1.404, 10.906], [7.772, 2.436, 9.801], [6.41, 5.206, 12.752], [5.263, 8.869, 7.657], [10.705, 4.06, 11.499], [6.05, 2.537, 13.375], [6.665, 4.502, 8.805], [3.811, 7.953, 11.435], [1.807, 2.937, 9.207], [0.81, 10.486, 6.118], [2.004, 0.252, 14.396], [8.231, 9.89, 6.252], [9.662, 9.376, 10.911], [6.462, 6.663, 11.923], [4.01, 5.092, 17.215], [1.847, 0.66, 12.767], [0.596, 0.721, 8.505], [5.838, 1.1, 12.53], [0.78, 0.608, 15.454], [3.448, 6.298, 5.644], [4.139, 8.991, 5.354], [8.949, 9.531, 12.325], [3.015, 0.404, 11.677], [9.146, 2.086, 12.127], [2.056, 1.378, 8.823], [3.973, 4.161, 13.217], [9.117, 8.271, 9.853], [0.628, 2.92, 13.87], [6.568, 6.628, 10.3], [7.64, 7.42, 12.685], [10.2, 5.012, 10.31], [4.359, 1.286, 11.952], [1.498, 8.148, 5.224], [10.365, 4.466, 8.811], [10.035, 3.305, 12.755], [6.758, 9.815, 5.593], [2.825, 8.132, 7.435], [6.325, 3.157, 9.603], [8.307, 6.558, 8.104], [2.994, 7.885, 5.827], [4.03, 8.021, 9.848], [2.646, 0.622, 10.114], [5.394, 3.903, 12.586], [8.932, 0.849, 6.644], [2.557, 7.049, 11.835], [9.318, 9.075, 5.326], [3.603, 5.219, 6.905], [0.397, 2.699, 6.896], [4.455, 2.186, 7.291], [5.073, 0.924, 6.454], [5.598, 3.506, 11.014], [0.51, 6.383, 10.436], [5.297, 2.321, 8.69], [10.45, 8.149, 7.433], [1.056, 3.74, 8.005], [5.064, 7.374, 12.233], [9.045, 8.014, 8.263], [8.076, 9.159, 7.685], [2.556, 5.504, 22.47], [1.283, 5.876, 15.889], [9.552, 5.504, 22.466], [7.846, 9.273, 13.896], [4.552, 2.955, 16.134], [4.244, 6.443, 18.499], [9.445, 8.196, 14.998], [7.39, 0.726, 18.222], [9.545, 2.694, 22.526], [2.55, 0.253, 22.476], [0.803, 1.545, 22.104], [0.806, 0.292, 20.52], [4.38, 3.197, 18.095], [9.558, 9.383, 21.006], [9.556, 0.255, 22.478], [0.802, 3.018, 20.718], [4.304, 6.794, 22.102], [8.964, 4.114, 13.673], [6.507, 6.764, 18.029], [6.053, 7.944, 22.529], [7.927, 5.29, 18.304], [6.049, 0.253, 22.462], [0.881, 5.086, 17.887], [7.811, 0.286, 20.52], [2.554, 4.131, 20.999], [6.074, 0.042, 13.75], [3.124, 1.486, 17.947], [2.396, 9.471, 18.945], [5.412, 1.348, 15.4], [6.1, 9.591, 18.9], [9.549, 4.129, 21.0], [7.79, 5.54, 20.52], [0.942, 7.608, 14.913], [4.179, 10.331, 18.354], [0.323, 6.876, 13.106], [6.046, 4.134, 21.003], [2.556, 2.696, 22.527], [2.209, 6.603, 18.565], [2.554, 7.946, 22.528], [7.094, 1.768, 16.424], [2.424, 3.862, 18.906], [0.792, 3.375, 16.774], [7.808, 8.264, 20.717], [9.411, 1.18, 17.582], [6.049, 5.502, 22.481], [9.802, 9.383, 18.871], [4.292, 0.284, 20.515], [9.63, 4.087, 18.874], [6.054, 9.375, 20.999], [6.046, 2.694, 22.527], [6.119, 4.252, 18.862], [4.305, 8.26, 20.709], [7.84, 9.606, 17.085], [4.298, 1.544, 22.096], [9.746, 9.968, 16.393], [4.301, 3.008, 20.701], [5.161, 10.261, 16.518], [7.803, 6.793, 22.104], [0.806, 8.264, 20.707], [0.808, 5.541, 20.515], [7.796, 3.014, 20.708], [0.761, 8.096, 18.541], [0.806, 6.798, 22.098], [2.555, 9.382, 21.001], [4.308, 5.537, 20.518], [6.217, 8.434, 16.949], [8.212, 4.729, 16.446], [2.122, 9.11, 14.388], [7.799, 1.547, 22.098], [9.559, 7.944, 22.53], [3.312, 1.147, 14.804], [0.813, 8.682, 16.672], [6.946, 0.752, 11.44], [0.975, 1.8, 18.551], [2.556, 3.672, 14.95], [6.766, 7.921, 15.133], [9.288, 2.641, 15.631], [9.922, 6.537, 18.126], [8.229, 6.054, 14.518], [4.282, 8.194, 17.59], [8.72, 0.276, 14.85], [5.597, 1.574, 18.573]]}, "notes_on_the_results": {"known_limit": "Where our DFT code holds a lanthanide's 4f shell in the core, it uses pslibrary's PAW files with an added f projector. That projector was set by agreement with VASP, so a repeat in VASP isn't wholly independent. "}, "run_times": ["melt and quench of 2 cells with the learned potential PET-MAD, 64 runs (154 atoms): 2,499 to 5,071 s each on 4 vCPUs (AMD EPYC, Intel Xeon).", "r²SCAN relaxation in our DFT code, 127 runs (154 atoms): 107 to 627 s each on 16 vCPUs (AMD EPYC, Intel Xeon).", "HSE06 single point in our DFT code, 4 runs (154 atoms): 523 to 857 s each on 16 vCPUs (AMD EPYC, Intel Xeon)."]}